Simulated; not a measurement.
{"property": "core-level binding energies and their shifts (XPS)", "surface": "AlN(10-10), with one NH₂ on each top Al and one H on each top N", "species": "AlMe2Cl (chlorodimethylaluminium), adsorbed whole. Its Al is bonded to 1 N of the surface. It accepts 2 hydrogen bonds.", "structure_from": "r²SCAN+rVV10 in our DFT code relaxed it, after a search with a learned potential. It's the lowest structure found in which the adsorbate stays whole, and its reactions, which may lead lower, weren't searched for. In that functional it lies at -1.83 eV from the clean slab and the free adsorbate.", "series": ["Core levels after adsorption of the methylaluminium chlorides on AlN(10-10), with one NH₂ on each top Al and one H on each top N, changing the number of Cl", "Core levels after adsorption of compounds of Al on AlN(10-10), with one NH₂ on each top Al and one H on each top N, changing the ligands", "Core levels after adsorption of AlMe2Cl on AlN(10-10), changing how the surface is ended"], "slab": "The slab was cut from the bulk crystal, with 4 bilayers and the same ending on its back. That and the lowest 2 bilayers are held. The best arrangements from annealing with the learned potential PET-MAD-S were at most 0.01 eV lower in DFT. Here its cell has 49 Al, 60 N, 42 H, 2 C and Cl in all, on 0.93 nm², which makes 1.08 of the added species per nm².", "definition": "A binding energy is the energy that takes one electron out of that atom's core shell, with the other electrons relaxed and the nuclei held, as in the main line of an X-ray photoelectron spectrum (XPS). It counts from the clean face's vacuum level, with the substrate's own lines held where they are on the clean face, as spectra are aligned in practice. A measured spectrum counts from the sample's Fermi level, and so lies several eV lower, so it's the distances between the lines here, the substrate's included, that compare with one. A shift is this line less the other, so that a positive one is a higher binding energy. Its initial-state part is the change in the depth of the shell's Kohn–Sham level without a hole, and its final-state part is the rest, which is negative where the hole is better screened. Satellites, multiplets and vibrations are left out.", "method": "Plane-wave PAW DFT in VASP 6.6.1, in r²SCAN, HSE06 and PBEsol, all on that one structure, with a cutoff of 450 eV, real-space projectors, Gaussian smearing of 0.05 eV, the Γ point, and the Coulomb kernel cut off across the vacuum. The PAW files are Al_GW, N_GW, H, C and Cl_GW. Each energy is the difference of two self-consistent total energies, with and without the hole (ΔSCF). The hole is spherical and has no spin, and the rest of the core is frozen. The runs have no spin. The electron leaves the slab. Our own classical correction turns the thin slab, with a hole in every cell, into a thick solid with one hole. It treats the hole as a charge in a layered dielectric (after Komsa and Pasquarello, Phys. Rev. Lett. 110, 095505, 2013), whose permittivity is the slab's own answer to a field in r²SCAN. With a hole the bands' fillings are held, with few or no empty bands, so VASP's warnings of too few bands and of their order are expected. The energy is minimised until a step gains under 3 meV, or for at most 16 steps (twice, if those still gain over 30), in PBEsol from the ground state's orbitals, and then in each other functional from the last one's. That aims at the state which grows out of the ground state, though where the hole pulls an empty level down, electrons can drift into it. Charges are Bader's, from critic2, and count the hole's own. They're only a rough guide to a shift, since a hole makes its atom's basin swell, and the border between two atoms of one element moves easily. So a species' gain of Bader electrons overstates what the hole draws from the slab, most of all where its atom is bonded to the surface. A bond here is a distance within about 0.4 Å of the sum of two covalent radii.", "scale": "The calculation gives only differences, so each functional is made to match one measured line of each element, which no shift depends on: Al 2p3/2 at 72.7 eV from the Fermi level in aluminium (as given by Preobrajenski et al., 2021), with HSE06 made to match r²SCAN on AlCl3 gas instead; Cl 2p3/2 at 207.39 eV in HCl gas (as given by Beach, 1985); C 1s at 290.84 eV in CH4 gas (as given by Wang and Chong, 2025); N 1s at 405.52 eV in NH3 gas (as given by Jana and Herbert, 2023). ", "known_errors": "Our lab check was on OH, water and small molecules on oxides, half of them on TiO₂. r²SCAN missed 14 measured shifts between two lines of one element in one sample by 0.30 eV on average, or 11% of their mean size (HSE06 by 0.31 eV and PBEsol by 0.29 eV), and by 1.1 at most, and had the right sign in 14 of the 14 of 0.2 eV or more. It missed 4 distances between lines of unlike elements by 0.34 eV on average, or 0.16% (HSE06 by 0.26 eV and PBEsol by 0.53 eV), and by 0.5 at most. That met our own marks. It had no case like this one, with such a species on this sort of substrate, so these values' errors may be larger. The scale of Al is set in a metallic crystal, and carries over to other materials less well. On such scales r²SCAN's binding energies of gases were off from measurements by -0.1 to +0.1 eV for Sn, -1.2 to -0.3 eV for Ti, -1.1 to -0.3 eV for Cr, +0.3 to +0.4 eV for Fe and +0.2 to +0.9 eV for Co (at most 0.3%), and no other element was tested. A distance between such a line and another element's has that error too, and shifts between like compounds should be surer. On the molecules by which we chose the PAW files, r²SCAN's shifts differed on average from those of all-electron PySCF, whose whole core relaxes, by 0.15 eV for Al (6%; 6 molecules; 0.09 eV in the final-state part alone), 0.09 eV for Cl (3%; 7 molecules; 0.03 eV in the final-state part alone), 0.05 eV for C (1%; 10 molecules; 0.03 eV in the final-state part alone) and 0.04 eV for N (1%; 8 molecules; 0.02 eV in the final-state part alone). In tests on a few insulators and semiconductors, a line moved by 0.03 eV on average and 0.16 at most with the holes twice as far apart, at the same coverage (21 holes, in PBEsol); by 0.03 eV on average and 0.10 at most with a thicker slab (9 holes, in PBEsol); by 0.01 eV on average and 0.08 at most with a finer k-mesh (15 holes, in PBEsol); by 0.03 eV on average and 0.13 at most with a cutoff of 600 eV and exact projectors (9 holes, in r²SCAN). Between our thin slabs of one compound, the distance of the substrate's own lines from each other varies by up to about 0.4 eV (0.7 in SrTiO₃). No shift of a surface species from a free molecule was checked against measurements, and such a one also has the error of the face's vacuum level. The lines are for this coverage, and include the field of the species in the other cells. In three PBEsol tests outside metals, a quarter of the coverage moved a line by 0.14 to 0.37 eV, or 14 to 27% of the species' change to the vacuum level. A line also depends on its structure: bonds 0.02 Å shorter moved one molecule's Hf 4f by 0.22 eV.", "substrate": {"about": "Its own lines are of a hole on one atom near the clean slab's middle, which is only 6 Å under its outermost atoms, moved by their initial-state shifts to the mean of that element's atoms there.", "binding_energy_eV": {"Al 2p3/2": {"r²SCAN": 77.44, "HSE06": 77.36, "PBEsol": 77.21}, "N 1s": {"r²SCAN": 400.87, "HSE06": 400.94, "PBEsol": 400.94}}, "electronic_permittivity_in_the_slab's_middle_in_r²SCAN": 4.1, "change_of_the_vacuum_level_from_the_clean_face's_in_r²SCAN_eV": 1.01}, "lines": [{"line": "Al 2p3/2", "atom": "Al1", "which_is": "Al in AlMe2Cl, bonded to 2 C and Cl, and to N of the surface", "atoms_like_it_with_itself": 1, "bond_lengths_ang": {"C": [1.95, 1.97], "Cl": [2.22], "surface N": [1.97]}, "height_over_the_clean_face's_outermost_heavy_atom_ang": 1.7, "binding_energy_eV": {"r²SCAN": 77.35, "HSE06": 77.29, "PBEsol": 77.19}, "shifts": [{"from": "the substrate's own line", "eV": {"r²SCAN": -0.09, "HSE06": -0.07, "PBEsol": -0.01}, "initial-state_part_in_r²SCAN_eV": -0.61, "final-state_part_in_r²SCAN_eV": 0.52}, {"from": "free AlMe2Cl's Al bonded to 2 C and Cl", "eV": {"r²SCAN": -3.1, "HSE06": -3.14, "PBEsol": -3.17}, "initial-state_part_in_r²SCAN_eV": -1.8, "final-state_part_in_r²SCAN_eV": -1.3}], "in_r²SCAN": {"bader_charge_without_and_with_the_hole_e": [2.33, 2.43], "species'_gain_of_bader_electrons_with_the_hole": 0.22, "correction_for_the_hole's_images_already_included_eV": 4.28}}, {"line": "Cl 2p3/2", "atom": "Cl2", "which_is": "Cl in AlMe2Cl, bonded to Al", "atoms_like_it_with_itself": 1, "bond_lengths_ang": {"Al": [2.22]}, "hydrogen_bonds": ["accepted from N, 2.56 Å from the H", "accepted from N, 2.35 Å from the H"], "height_over_the_clean_face's_outermost_heavy_atom_ang": 1.3, "binding_energy_eV": {"r²SCAN": 202.98, "HSE06": 202.93, "PBEsol": 202.97}, "shifts": [{"from": "free AlMe2Cl's Cl bonded to Al", "eV": {"r²SCAN": -2.37, "HSE06": -2.39, "PBEsol": -2.4}, "initial-state_part_in_r²SCAN_eV": -1.04, "final-state_part_in_r²SCAN_eV": -1.33}], "in_r²SCAN": {"bader_charge_without_and_with_the_hole_e": [-0.83, -0.03], "species'_gain_of_bader_electrons_with_the_hole": 0.12, "correction_for_the_hole's_images_already_included_eV": 4.18}}, {"line": "C 1s", "atom": "C3", "which_is": "C in AlMe2Cl, bonded to 3 H and Al", "atoms_like_it_with_itself": 1, "bond_lengths_ang": {"H": [1.09, 1.1, 1.1], "Al": [1.95]}, "height_over_the_clean_face's_outermost_heavy_atom_ang": 3.2, "binding_energy_eV": {"r²SCAN": 287.41, "HSE06": 287.44, "PBEsol": 287.47}, "shifts": [{"from": "free AlMe2Cl's C bonded to 3 H and Al", "eV": {"r²SCAN": -2.5, "HSE06": -2.5, "PBEsol": -2.53}, "initial-state_part_in_r²SCAN_eV": -1.6, "final-state_part_in_r²SCAN_eV": -0.9}], "in_r²SCAN": {"bader_charge_without_and_with_the_hole_e": [-0.71, -1.36], "species'_gain_of_bader_electrons_with_the_hole": 0.09, "correction_for_the_hole's_images_already_included_eV": 4.55}}, {"line": "C 1s", "atom": "C4", "which_is": "C in AlMe2Cl, bonded to 3 H and Al", "atoms_like_it_with_itself": 1, "bond_lengths_ang": {"H": [1.09, 1.1, 1.1], "Al": [1.97]}, "height_over_the_clean_face's_outermost_heavy_atom_ang": 1.7, "binding_energy_eV": {"r²SCAN": 287.6, "HSE06": 287.62, "PBEsol": 287.63}, "shifts": [{"from": "free AlMe2Cl's C bonded to 3 H and Al", "eV": {"r²SCAN": -2.31, "HSE06": -2.32, "PBEsol": -2.36}, "initial-state_part_in_r²SCAN_eV": -1.1, "final-state_part_in_r²SCAN_eV": -1.21}], "in_r²SCAN": {"bader_charge_without_and_with_the_hole_e": [-0.65, -1.36], "species'_gain_of_bader_electrons_with_the_hole": 0.1, "correction_for_the_hole's_images_already_included_eV": 4.24}}, {"line": "N 1s", "atom": "N5", "which_is": "surface N bonded to 2 H and Al, and to Al of the species", "atoms_like_it_with_itself": 1, "bond_lengths_ang": {"H": [1.03, 1.03], "Al": [1.91], "species Al": [1.97]}, "hydrogen_bonds": ["donated to N, 2.12 Å from the H", "donated to N, 2.30 Å from the H"], "height_over_the_clean_face's_outermost_heavy_atom_ang": 0.2, "binding_energy_eV": {"r²SCAN": 402.67, "HSE06": 402.72, "PBEsol": 402.59}, "shifts": [{"from": "the substrate's own line", "eV": {"r²SCAN": 1.8, "HSE06": 1.78, "PBEsol": 1.65}, "initial-state_part_in_r²SCAN_eV": 0.9, "final-state_part_in_r²SCAN_eV": 0.9}], "in_r²SCAN": {"bader_charge_without_and_with_the_hole_e": [-1.74, -1.52], "correction_for_the_hole's_images_already_included_eV": 4.0}}], "agreement_of_the_functionals": {"shifts_whose_sign_they_agree_on": 5, "shifts_whose_sign_they_disagree_on": 0, "other_shifts_within_0.1_eV_of_zero_in_one_or_more": 1, "their_mean_span": "0.07 eV, or 3% of the shifts' mean size"}, "clean_face's_top_atoms'_binding_energies_in_r²SCAN_eV": ["N bonded to 2 H and Al, 0.0 Å deep: 401.86", "Al bonded to 4 N, 1.7 Å deep: 77.46", "N bonded to H and 3 Al, 1.8 Å deep: 401.85", "N bonded to 4 Al, 2.7 Å deep: 400.91", "Al bonded to 4 N, 2.7 Å deep: 77.59"], "structure": {"about": "In Å, with z along the outward normal. The atoms with lines are numbered, and the rest of the species and the slab's nearest atoms follow.", "cell_ang": [[10.556, 0.0, 0.0], [-4.685, 8.773, 0.0], [0.0, 0.0, 28.0]], "atoms": ["Al1 0.00 0.00 0.00", "Cl2 -0.86 -2.01 -0.38", "C3 -0.86 0.82 1.55", "C4 1.95 -0.30 0.02", "N5 -0.57 1.12 -1.52", "H -0.66 0.27 2.47", "H -1.95 0.87 1.45", "H -0.51 1.85 1.72", "H 2.53 0.53 0.44", "H 2.38 -0.54 -0.96", "H 2.15 -1.17 0.65", "H -0.01 1.95 -1.29", "H -1.54 1.27 -1.22", "Al -0.77 1.38 -3.41", "H 2.32 1.86 -1.07", "H -1.38 9.21 -2.54", "H -0.62 6.83 -0.94", "H -2.75 -0.80 -1.06", "H 0.51 -1.09 -2.53", "H -2.17 -2.52 -2.52", "H -3.33 5.51 -0.94", "N -1.26 8.91 -3.51", "H -1.91 3.42 -2.60", "N 0.04 6.69 -1.70", "N 1.97 2.65 -1.60", "N -1.66 3.05 -3.53", "H -1.77 5.31 -1.38", "N -3.30 -0.15 -1.60", "H -4.71 3.97 -1.22", "N -2.73 5.23 -1.71", "N 0.68 -1.33 -3.50", "N 0.87 1.61 -4.31", "N -1.86 0.14 -4.31", "H -3.99 0.27 -0.99", "Al -0.35 7.23 -3.40"]}, "run_times": ["the ground state of a slab in VASP, in PBEsol and then r²SCAN and then HSE06, with its answer to a field (154 atoms): 1,491 s on 16 vCPUs (AMD EPYC).", "a core hole of a slab in VASP, in PBEsol and then r²SCAN and then HSE06, 5 runs (154 atoms): 437 to 694 s each on 16 vCPUs (AMD EPYC)."]}